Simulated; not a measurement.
{"formula": "SrFeO3", "space_group": "Pm-3m", "property": "optical response and colour of a metal", "method": {"name": "r²SCAN+U (U = 2.5 eV on Fe)", "program": "dft", "known_error": "In our tests on 21 metals, its reflectance near 633 nm missed the measured one by 4 percentage points in the median, but by 19 to 28 in copper, TiN and AuAl₂, and in an earlier test by 38 in VN."}, "notes": ["The spectrum is that of independent particles, without local fields or spin–orbit coupling. The free electrons' damping isn't calculated, but taken as 0.1 eV. The transitions between bands are smeared by 0.1 eV, and their lifetimes, which would smooth peaks and dips, are left out.", "A reflectance is a flat surface's at normal incidence, and the colour is that of its mirror reflection in daylight. They and ε are means over polarisations. The film is free-standing and has that mean ε, and the sunlight is AM1.5G. The sphere is far smaller than the wavelength, and a value for a range is a mean over photon energy. The dip is the lowest clear local minimum from 390 to 750 nm, and its place is only rough.", "These are the figures of the magnetic order that is given, and can change much with that order. The plasma energy and colour can be far off if the moments are false.", "The lowest plasmon is taken as the first energy at which ε₁ rises through zero with an ε₂ under 2, or under 5 if that zero is sharp. The strongest peak of energy loss can lie far higher.", "The remaining notes are on the crystal's structure and ground state.", "r²SCAN+U can choose the wrong magnetic order, or give one to a crystal that really has none."], "caution": "The crystal's structure or ground state is in some doubt; see the notes after the results.", "values": {"unscreened_plasma_energy_of_free_electrons_eV": 3.44, "lowest_plasmon_eV": 4.37, "interband_onset_eV": null, "width_of_clear_window_above_plasmon_eV": 0.0, "reflectance_percent": {"450 nm": 33, "550 nm": 24, "633 nm": 21, "650 nm": 20}, "permittivity_at_633_nm": {"ε1": 4.1, "ε2": 4.2}, "dip_in_reflectance": {"wavelength_nm": 720, "reflectance_percent": 17}, "interband_ε2": {"0.5 eV": 3.8, "0.75 eV": 4.5, "1 eV": 6.0, "1.25 eV": 7.6, "1.5 eV": 3.8, "2 eV": 4.2, "3 eV": 10, "5 eV": 0.86}, "colour_CIELAB": {"L*": 56, "a*": 1, "b*": -13, "C*": 14}, "sunlight_absorbed_by_an_opaque_piece_percent": 64, "daylight_through_a_10_nm_film_percent": 59, "absorption_of_a_small_sphere_in_water_um2_per_um3": {"400 to 700 nm": 15, "700 to 1350 nm": 17}, "mean_interband_ε2_from_800_to_2500_nm": 5.4}, "structure": {"cell": {"a": 3.85}, "sites": [["Sr", "1a", 0, 0, 0], ["Fe", "1b", 0.5, 0.5, 0.5], ["O", "3c", 0, 0.5, 0.5]], "relaxed_in": "r²SCAN+U (U = 2.5 eV on Fe)", "starting_structure": "a calculated one from the Materials Project"}, "ground_state": {"method": "r²SCAN+U", "program": "dft", "energy_above_hull_meV_per_atom": 0, "magnetic_order": "ferromagnetic"}, "notes_on_the_results": {"notes": ["The mean ε₁ first rises through zero at 1.52 eV, but with an ε₂ of 4.0 that is too damped to count as a plasmon. With such a loss a zero counts only if its width is under a fifth of its energy, and this one's is 0.63 eV. The lowest zero that is sharp, or has little loss, is the plasmon at 4.37 eV.", "Up to 8 eV, the mean ε₂ of the transitions between bands has local peaks of 7.9 at 1.2 eV, 11 at 2.9 eV and 3.7 at 6.2 eV. It is already over 1 at 0.3 eV, the lowest energy that is looked at, so no onset is given. It is over 1 at the plasmon, so no clear window, in which it would stay under 1, opens there.", "Between 0.5 and 5 eV, a small sphere of it in water absorbs with its most prominent peak at 3.82 eV, where its cross-section for each volume is 98 μm² per μm³ and ε is −1.7 + 3.0i. The sphere's plasmon needs ε₁ near −3.5 and a small ε₂.", "The remaining notes are on the crystal's structure and ground state.", "The Fe ions lie on a symmetry axis and, by a rough count from the net moment, may have their d level partly filled, and no run started from a Jahn–Teller distortion that alternates from ion to ion. So r²SCAN+U could have missed a gap that needs such a distortion, or an order of the orbitals or charges.", "The crystal comes out as a metal with its U, which suits insulators: a U favours moments, and an order of charges or orbitals that would open a gap can be missed."]}, "run_times": {"this_property": ["r²SCAN+U single point with independent-particle optics (5 atoms, 2,048 k-points, 30 empty bands, spin-polarised): 11 min on 4 vCPUs (Intel Xeon)."]}}